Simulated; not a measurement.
{"formula": "Zr6MnAs2", "space_group": "P-62m", "property": "magnetocrystalline anisotropy and orbital moments", "method": {"name": "r²SCAN with spin–orbit coupling, in the projected form, by second variation, summed by tetrahedra", "program": "dft", "known_error": "On 20 ferromagnetic metals in our tests, given their measured structures and orders, it had the measured easy direction for 16 and the anisotropy constant within a factor of two for 10, but another order can reverse its sign. r²SCAN has no unique form for spins that can tilt. On 60 random magnets with small cells, in the DFT code but with smearing, older PAW data and coarser k-meshes, the spin–orbit part in its multicollinear form, which we trust less, differed from the projected form's by a median of 21%, and had the other sign for 6. In the projected form, second variation came within 10% of self-consistent runs for 56 of the 58 of those that had both."}, "notes": ["The anisotropy is for 0 K, and includes the dipolar energy. We haven't tested the orbital moments against measurements.", "An element's sites are numbered as they come in the structure.", "The remaining notes are on the crystal's structure and ground state.", "r²SCAN can give a metal moments that are too large, or that the real one lacks, and can choose the wrong order."], "values": {"anisotropy_constant_MJ_per_m3": 0.13, "anisotropy_energy_meV_per_magnetic_atom": 0.14, "easy_axis": "c", "hard_axis": "a", "direction_is_clear_of_the_k_point_error": true, "orbital_moments_μB": {"spins along c": {"Zr1": -0.002, "Zr2": -0.004, "Mn": -0.003}, "spins along [120]": {"Zr1": -0.003, "Zr2": -0.004, "Mn": -0.007}}}, "structure": {"cell": {"a": 7.456, "c": 3.715}, "sites": [["Zr", "3f", 0.414, 0, 0], ["Zr", "3g", 0.7506, 0, 0.5], ["Mn", "1a", 0, 0, 0], ["As", "2d", "1/3", "2/3", 0.5]], "relaxed_in": "r²SCAN", "starting_structure": "a calculated one from the Open Quantum Materials Database"}, "ground_state": {"method": "r²SCAN", "program": "dft", "energy_above_hull_meV_per_atom": 50, "magnetic_order": "antiferromagnetic"}, "notes_on_the_results": {"notes": ["In the calculated order, spins are parallel out to 7.43 Å, and opposed in 2/3 of the Mn–Mn pairs at 7.46 Å and in 2/3 at 8.33 Å. The real crystal's pattern can be another.", "Spin–orbit coupling is added to the collinear state by second variation. In r²SCAN the spin moments within atomic spheres are Zr1 ±0.06 and ±0.04; Zr2 ±0.09 and ±0.06; Mn ±2.76 μB.", "The easiest direction is c. Spins along [120] cost 0.141 meV per magnetic atom more, and along a, the hardest, 0.173. The barrier between the first two is K = 0.127 MJ/m³, to within about 0.009 from the k-points and how they are summed. The order has less symmetry than the crystal, and this is for the domain whose spins are reversed by the shortest step along [110] and kept by that along a.", "In meV per magnetic atom, the energy along [120] less that along c is made of +0.121 from spin–orbit coupling in second variation with smearing, +0.000 from removing the smearing and +0.021 from the dipolar fields between the atoms (without a sample's shape). Half the change in each element's spin–orbit energy is Zr +0.078, Mn +0.035, As +0.001. That splits what two elements cause together equally between them, and would add up to the first part if second order were exact.", "Orbital moments are means over a site's atoms, projected on orthogonalised (Löwdin) atomic orbitals, in second variation, and positive where parallel to the atom's spin.", "The dipolar part is summed over the spin density of the run without spin–orbit coupling. It leaves out each atom's field on itself, taking an atom to be all the points that lie nearest to it. With touching spheres as the atoms, it would be +0.017 meV per magnetic atom, in place of +0.021.", "In its projected form, r²SCAN sees the spin density only along the direction that is being tested, so a tilt of the spins away from that direction has no exchange field.", "The finest k-mesh has 1,200 points. The directions' energies are summed on it by tetrahedra, which have no smearing but converge more slowly with the k-mesh. The density, the spin and orbital moments and the elements' shares have a Gaussian smearing of 0.1 eV. The PAW data and the cutoff, of 528 eV, are the defaults of the DFT code."]}, "run_times": {"this_property": ["r²SCAN single point (18 atoms, 150 k-points, spin-polarised): 78 s on 8 vCPUs (Intel Xeon).", "NumPy and SciPy, dipolar sum over the spin density: 12 s on 8 vCPUs (Intel Xeon).", "r²SCAN single point with force-theorem magnetic anisotropy, continued from the converged state (18 atoms, 150 k-points, 1,200-point k-mesh for the non-self-consistent bands, spin-polarised): 13 min on 8 vCPUs (Intel Xeon).", "Together these used 1.9 vCPU-hours."]}}